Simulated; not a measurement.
{"formula": "WMoC2", "space_group": "Imm2", "property": "orbital make-up of the electronic states", "method": {"name": "r²SCAN, with Löwdin's projections of the states", "program": "our DFT code", "known_error": "In our tests on 61 crystals, our DFT code and VASP agreed within 0.05 eV on a centre and 1 point on a share nine times in ten, but another choice of orbitals often changes a share by 10 to 60% of itself, and typically moves a centre by 0.1 eV, or by 0.3 for an early metal's d and 0.7 for a metal's p."}, "notes": ["Our DFT code projects the states on free atoms' orbitals, made orthogonal by Löwdin's method, and our own script averages over energy, so counts and shares are approximate.", "A shell's centre is the mean energy of the middle 80% of its filled states, over all its element's atoms, and its marks are the means around their 10% and 90% points. Its count includes its share of the bonds, so a formally empty shell has one too.", "Energies are from the Fermi level, and states are counted down to −17 eV. A shell may have gaps between its marks, so its centre is a mean and needn't be a level. Weight in a distant band can pull a mark far out, and the centre too.", "Densities of states are of both spins, and are converged to about 5%, except beside narrow peaks and in dips. Those at the Fermi level are averaged over about 0.1 eV, so beside a steep edge they take in its tail.", "The rest of the states lies in shells that aren't named, such as most elements' outer s, or in no orbital, as between the atoms. Most metals' empty p shells aren't projected on, so their neighbours' counts and shares take in part of that weight.", "These states are calculated without spin–orbit coupling, which would split W 5d."], "values": {"filled_shells": {"W 5d": {"electrons_per_atom": 4.6, "centre_eV": -4.14, "lower_mark_eV": null, "upper_mark_eV": -1.3}, "Mo 4d": {"electrons_per_atom": 4.9, "centre_eV": -3.79, "lower_mark_eV": null, "upper_mark_eV": -1.2}, "C 2p": {"electrons_per_atom": 3.2, "centre_eV": -4.31, "lower_mark_eV": -6.9, "upper_mark_eV": -1.8}}, "states_at_the_fermi_level_per_eV_per_atom": 0.045, "mean_states_per_eV_per_atom_in_ranges_from_the_fermi_level": {"−1.5 to 0 eV": 0.35, "−0.3 to 0 eV": 0.077, "0 to 0.3 eV": 0.082, "0 to 1.5 eV": 0.25}, "shares_at_the_fermi_level_percent": {"Mo 4d": 48, "W 5d": 38, "C 2p": 12, "the rest": 2}, "states_at_the_fermi_level_per_eV_per_atom_of_its_element": {"W 5d": 0.067, "Mo 4d": 0.086, "C 2p": 0.01}}, "structure": {"cell": {"a": 2.868, "b": 2.872, "c": 10.082}, "sites": [["W", "2a", 0, 0, 0], ["Mo", "2b", 0, 0.5, 0.2504], ["C", "2a", 0, 0, 0.5818], ["C", "2b", 0, 0.5, 0.8336]], "relaxed_in": "r²SCAN", "starting_structure": "a calculated one from the Alexandria database"}, "ground_state": {"method": "r²SCAN", "program": "our DFT code", "energy_above_hull_meV_per_atom": 17, "magnetic_order": "none"}, "notes_on_the_results": {"notes": ["Part of W 5d lies far down, among the s bands, which pull its lower mark down to −9.8 eV, so that isn't given as a value.", "Part of Mo 4d lies far down, among the s bands, which pull its lower mark down to −9.1 eV, so that isn't given as a value.", "Within 1.5 eV of the Fermi level the density of states, per eV and atom and averaged over about 0.1 eV, is highest (0.75) at −1.30 eV. It stays above half of that from −2.23 to −0.93 eV, which reaches beyond those 1.5 eV. Within 1.5 eV of the Fermi level it is lowest (0.033) at −0.05 eV.", "The remaining notes are on the crystal's structure and ground state.", "Another structure of this formula, one from the Materials Project in space group Pmm2, lies 16 meV per atom below the crystal."]}, "run_times": {"this_property": ["Our DFT code, r²SCAN single point with density of states (4 atoms, 13×13×13 k-mesh, 24×24×24 k-mesh for the density of states): 40 s on 16 vCPUs (Intel Xeon)."]}}